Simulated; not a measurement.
{"formula": "ScSnF5", "space_group": "C2/c", "property": "spin–orbit splittings at the band edges", "method": {"name": "r²SCAN with spin–orbit coupling", "program": "dft", "known_error": "In our tests on 11 semiconductors with no atom heavier than tellurium, r²SCAN's split-off energies were typically 5% under the measured ones (in Carrier and Wei, arXiv:cond-mat/0403409), while its gaps are usually too narrow, and its spin splittings have had only one test against measurement (Sakano et al., arXiv:1205.3005)."}, "notes": ["The bands, and so the gap, were made self-consistent with spin–orbit coupling, with no atom moved.", "The crystal has an inversion, which with time reversal keeps every level twofold, so no band's spins are split.", "Coordinates of k are in the reciprocal axes of the conventional cell.", "The remaining notes are on the crystal's structure and ground state.", "The gap of a halide in r²SCAN is typically 25 to 35% too narrow, by our tests."], "caution": "The crystal's structure or ground state is in some doubt; see the notes after the results.", "values": {"r²SCAN_gap_without_the_coupling_eV": 4.02, "r²SCAN_gap_with_the_coupling_eV": 4.0, "valence_top_at": "Γ", "conduction_bottom_at": "zone-boundary point k = (1, 0, 0)", "valence_spin_splitting_meV": 0, "valence_spin_splitting_coefficient_α_eV_Å": 0, "conduction_spin_splitting_meV": 0, "conduction_spin_splitting_coefficient_α_eV_Å": 0}, "structure": {"cell": {"a": 8.151, "b": 7.358, "c": 7.788, "beta": 105.13}, "sites": [["Sc", "4a", 0, 0, 0], ["Sn", "4e", 0, 0.5266, 0.25], ["F", "4e", 0, 0.0774, 0.25], ["F", "8f", 0.0662, 0.2558, 0.6008], ["F", "8f", 0.2442, 0.0683, 0.0531]], "relaxed_in": "r²SCAN", "starting_structure": "a calculated one from the Alexandria database"}, "ground_state": {"method": "r²SCAN", "program": "dft", "energy_above_hull_meV_per_atom": 34, "magnetic_order": "none"}, "notes_on_the_results": {"notes": ["Without the coupling, neither edge is a threefold level that lies clear of the other bands, so no split-off energy is given.", "The remaining notes are on the crystal's structure and ground state.", "The crystal's relaxation moved far from the starting structure."]}, "run_times": {"this_property": ["r²SCAN+SOC single point with band energies (14 atoms, 45 k-points, with a search for the band edges over many further k-points): 18 s on 16 vCPUs (AMD EPYC)."]}}